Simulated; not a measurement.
{"formula": "LaY2TaO7", "space_group": "Cmcm", "property": "shifts of the vibrations at Γ with pressure", "method": {"name": "harmonic modes at Γ, from force constants by perturbation theory in r²SCAN, in cells with 2% less and more volume, with the shape and atoms relaxed", "program": "The DFT code, with our own scripts for the modes and their slopes", "known_error": "In our tests on 14 insulators without moments, half of 62 measured slopes, all under 10 cm⁻¹ per GPa, were met within 0.4, and nine in ten within 1.1."}, "notes": ["A Grüneisen parameter is −d ln ν/d ln V, and a slope is that times the frequency over the bulk modulus, both at zero pressure and 0 K.", "In our tests, two codes' Grüneisen parameters differed by up to 0.15 for lines above 170 cm⁻¹, and mostly by up to 0.4 for those from 90 to 150, and none under 90 was compared. For a line near 90 cm⁻¹ that pressure softens fast, they were −5.9 and −4.4.", "Polar modes are taken at their transverse frequencies.", "The values leave out spin–orbit coupling.", "The remaining notes are on the crystal's structure and ground state.", "In a wide-gap oxide of Ti, V, Nb, Ta, Mo or W, the gap in r²SCAN is typically 0 to 15% below the measured edge of absorption, by our tests."], "structure": {"cell": {"a": 7.535, "b": 10.581, "c": 7.6}, "sites": [["La", "4a", 0, 0, 0], ["Y", "8g", 0.2333, 0.266, 0.25], ["Ta", "4b", 0, 0.5, 0], ["O", "4c", 0, 0.1451, 0.25], ["O", "4c", 0, 0.4384, 0.25], ["O", "4c", 0, 0.8614, 0.25], ["O", "16h", 0.1919, 0.3741, 0.5317]], "relaxed_in": "r²SCAN", "starting_structure": "a guess, made by putting other elements into another crystal's structure, and relaxing or resizing it with learned potentials"}, "values": {"highest_mode_slope_cm-1_per_GPa": 4.5, "highest_mode_gruneisen_parameter": 0.87, "least_gruneisen_parameter_of_modes_from_50_cm-1": -0.3, "modes": [{"frequency_cm-1": 70, "symmetry": "Au", "allowed_in": "neither Raman nor infrared", "gruneisen_parameter": 6.7, "slope_cm-1_per_GPa": 2.8, "kinetic_energy_and_motion": "La 84%"}, {"frequency_cm-1": 81, "symmetry": "B1u", "allowed_in": "infrared", "gruneisen_parameter": 2.3, "slope_cm-1_per_GPa": 1.1, "kinetic_energy_and_motion": "Ta 63%, La 29%"}, {"frequency_cm-1": 83, "symmetry": "B3u", "allowed_in": "infrared", "gruneisen_parameter": 4.9, "slope_cm-1_per_GPa": 2.4, "kinetic_energy_and_motion": "La 56%, Y 33%"}, {"frequency_cm-1": 95, "symmetry": "B2u", "allowed_in": "infrared", "gruneisen_parameter": 0.9, "slope_cm-1_per_GPa": 0.5, "kinetic_energy_and_motion": "La 48%, Ta 31%, Y 15%"}, {"frequency_cm-1": 106, "symmetry": "Au", "allowed_in": "neither Raman nor infrared", "gruneisen_parameter": -0.3, "slope_cm-1_per_GPa": -0.2, "kinetic_energy_and_motion": "Y 69%, O 16%"}, {"frequency_cm-1": 111, "symmetry": "B1u", "allowed_in": "infrared", "gruneisen_parameter": 2.6, "slope_cm-1_per_GPa": 1.8, "kinetic_energy_and_motion": "La 69%, Ta 17%"}, {"frequency_cm-1": 119, "symmetry": "B1g", "allowed_in": "Raman", "gruneisen_parameter": 3.2, "slope_cm-1_per_GPa": 2.3, "kinetic_energy_and_motion": "Y 93%"}, {"frequency_cm-1": 130, "symmetry": "B3u", "allowed_in": "infrared", "gruneisen_parameter": 3.6, "slope_cm-1_per_GPa": 2.8, "kinetic_energy_and_motion": "Y 50%, O 26%, La 16%"}, {"frequency_cm-1": 140, "symmetry": "B1u", "allowed_in": "infrared", "gruneisen_parameter": 1.3, "slope_cm-1_per_GPa": 1.1, "kinetic_energy_and_motion": "Ta 41%, La 38%"}, {"frequency_cm-1": 145, "symmetry": "B1u", "allowed_in": "infrared", "gruneisen_parameter": 1.3, "slope_cm-1_per_GPa": 1.1, "kinetic_energy_and_motion": "Y 37%, La 29%, Ta 27%"}, {"frequency_cm-1": 152, "symmetry": "Au", "allowed_in": "neither Raman nor infrared", "gruneisen_parameter": 2.4, "slope_cm-1_per_GPa": 2.2, "kinetic_energy_and_motion": "Ta 51%, O 23%, Y 18%"}, {"frequency_cm-1": 159, "symmetry": "Ag", "allowed_in": "Raman", "gruneisen_parameter": 3.0, "slope_cm-1_per_GPa": 2.9, "kinetic_energy_and_motion": "Y 98%"}, {"frequency_cm-1": 169, "symmetry": "B1g", "allowed_in": "Raman", "gruneisen_parameter": 1.1, "slope_cm-1_per_GPa": 1.1, "kinetic_energy_and_motion": "Y 87%"}, {"frequency_cm-1": 177, "symmetry": "B3u", "allowed_in": "infrared", "gruneisen_parameter": 2.57, "slope_cm-1_per_GPa": 2.7, "kinetic_energy_and_motion": "Y 51%, Ta 29%, O 19%"}, {"frequency_cm-1": 179, "symmetry": "B2g", "allowed_in": "Raman", "gruneisen_parameter": 1.94, "slope_cm-1_per_GPa": 2.1, "kinetic_energy_and_motion": "Y 80%, O 20%"}, {"frequency_cm-1": 180, "symmetry": "B2u", "allowed_in": "infrared", "gruneisen_parameter": 3.88, "slope_cm-1_per_GPa": 4.2, "kinetic_energy_and_motion": "Y 35%, O 33%, La 17%"}, {"frequency_cm-1": 200, "symmetry": "B2u", "allowed_in": "infrared", "gruneisen_parameter": 0.66, "slope_cm-1_per_GPa": 0.8, "kinetic_energy_and_motion": "Ta 57%, O 22%"}, {"frequency_cm-1": 208, "symmetry": "B1g", "allowed_in": "Raman", "gruneisen_parameter": 2.92, "slope_cm-1_per_GPa": 3.6, "kinetic_energy_and_motion": "O 96%"}, {"frequency_cm-1": 210, "symmetry": "B3g", "allowed_in": "Raman", "gruneisen_parameter": 2.03, "slope_cm-1_per_GPa": 2.6, "kinetic_energy_and_motion": "Y 93%"}, {"frequency_cm-1": 211, "symmetry": "B2u", "allowed_in": "infrared", "gruneisen_parameter": 2.15, "slope_cm-1_per_GPa": 2.7, "kinetic_energy_and_motion": "La 64%, Y 19%"}, {"frequency_cm-1": 220, "symmetry": "B2g", "allowed_in": "Raman", "gruneisen_parameter": 2.26, "slope_cm-1_per_GPa": 3.0, "kinetic_energy_and_motion": "O 83%, Y 17%"}, {"frequency_cm-1": 221, "symmetry": "B1u", "allowed_in": "infrared", "gruneisen_parameter": 2.53, "slope_cm-1_per_GPa": 3.4, "kinetic_energy_and_motion": "O 78%"}, {"frequency_cm-1": 229, "symmetry": "B1g", "allowed_in": "Raman", "gruneisen_parameter": 1.78, "slope_cm-1_per_GPa": 2.5, "kinetic_energy_and_motion": "O 93%"}, {"frequency_cm-1": 234, "symmetry": "B2u", "allowed_in": "infrared", "gruneisen_parameter": 1.48, "slope_cm-1_per_GPa": 2.1, "kinetic_energy_and_motion": "O 50%, Ta 21%, La 19%"}, {"frequency_cm-1": 236, "symmetry": "Ag", "allowed_in": "Raman", "gruneisen_parameter": 2.09, "slope_cm-1_per_GPa": 3.0, "kinetic_energy_and_motion": "Y 59%, O 41%"}, {"frequency_cm-1": 248, "symmetry": "Au", "allowed_in": "neither Raman nor infrared", "gruneisen_parameter": 2.23, "slope_cm-1_per_GPa": 3.3, "kinetic_energy_and_motion": "O 79%"}, {"frequency_cm-1": 250, "symmetry": "B3u", "allowed_in": "infrared", "gruneisen_parameter": 1.66, "slope_cm-1_per_GPa": 2.5, "kinetic_energy_and_motion": "O 94%"}, {"frequency_cm-1": 255, "symmetry": "B1u", "allowed_in": "infrared", "gruneisen_parameter": 1.97, "slope_cm-1_per_GPa": 3.0, "kinetic_energy_and_motion": "O 88%"}, {"frequency_cm-1": 268, "symmetry": "Ag", "allowed_in": "Raman", "gruneisen_parameter": 1.83, "slope_cm-1_per_GPa": 3.0, "kinetic_energy_and_motion": "O 80%, Y 20%"}, {"frequency_cm-1": 280, "symmetry": "B2u", "allowed_in": "infrared", "gruneisen_parameter": 1.42, "slope_cm-1_per_GPa": 2.4, "kinetic_energy_and_motion": "O 60%, Y 25%"}, {"frequency_cm-1": 307, "symmetry": "B1u", "allowed_in": "infrared", "gruneisen_parameter": 1.86, "slope_cm-1_per_GPa": 3.4, "kinetic_energy_and_motion": "O 95%"}, {"frequency_cm-1": 309, "symmetry": "B3u", "allowed_in": "infrared", "gruneisen_parameter": 1.3, "slope_cm-1_per_GPa": 2.4, "kinetic_energy_and_motion": "O 97%"}, {"frequency_cm-1": 313, "symmetry": "Au", "allowed_in": "neither Raman nor infrared", "gruneisen_parameter": 0.84, "slope_cm-1_per_GPa": 1.6, "kinetic_energy_and_motion": "O 83%"}, {"frequency_cm-1": 315, "symmetry": "B2u", "allowed_in": "infrared", "gruneisen_parameter": 2.22, "slope_cm-1_per_GPa": 4.2, "kinetic_energy_and_motion": "O 58%, Y 35%"}, {"frequency_cm-1": 324, "symmetry": "B3g", "allowed_in": "Raman", "gruneisen_parameter": 1.38, "slope_cm-1_per_GPa": 2.7, "kinetic_energy_and_motion": "O 97%"}, {"frequency_cm-1": 339, "symmetry": "B3u", "allowed_in": "infrared", "gruneisen_parameter": 1.51, "slope_cm-1_per_GPa": 3.1, "kinetic_energy_and_motion": "O 53%, Y 24%, Ta 21%"}, {"frequency_cm-1": 343, "symmetry": "B1u", "allowed_in": "infrared", "gruneisen_parameter": 1.35, "slope_cm-1_per_GPa": 2.8, "kinetic_energy_and_motion": "O 96%"}, {"frequency_cm-1": 344, "symmetry": "Ag", "allowed_in": "Raman", "gruneisen_parameter": 1.85, "slope_cm-1_per_GPa": 3.8, "kinetic_energy_and_motion": "O 79%, Y 21%"}, {"frequency_cm-1": 356, "symmetry": "B3g", "allowed_in": "Raman", "gruneisen_parameter": 1.38, "slope_cm-1_per_GPa": 3.0, "kinetic_energy_and_motion": "O 100%"}, {"frequency_cm-1": 362, "symmetry": "B2g", "allowed_in": "Raman", "gruneisen_parameter": 1.19, "slope_cm-1_per_GPa": 2.6, "kinetic_energy_and_motion": "O 97%"}, {"frequency_cm-1": 363, "symmetry": "B2u", "allowed_in": "infrared", "gruneisen_parameter": 1.12, "slope_cm-1_per_GPa": 2.4, "kinetic_energy_and_motion": "O 66%, Ta 26%"}, {"frequency_cm-1": 385, "symmetry": "B3g", "allowed_in": "Raman", "gruneisen_parameter": 0.98, "slope_cm-1_per_GPa": 2.3, "kinetic_energy_and_motion": "O 99%"}, {"frequency_cm-1": 389, "symmetry": "B2u", "allowed_in": "infrared", "gruneisen_parameter": 0.86, "slope_cm-1_per_GPa": 2.0, "kinetic_energy_and_motion": "O 92%"}, {"frequency_cm-1": 391, "symmetry": "Ag", "allowed_in": "Raman", "gruneisen_parameter": 1.1, "slope_cm-1_per_GPa": 2.6, "kinetic_energy_and_motion": "O 98%"}, {"frequency_cm-1": 404, "symmetry": "B1g", "allowed_in": "Raman", "gruneisen_parameter": 1.89, "slope_cm-1_per_GPa": 4.6, "kinetic_energy_and_motion": "O 94%"}, {"frequency_cm-1": 427, "symmetry": "Ag", "allowed_in": "Raman", "gruneisen_parameter": 1.02, "slope_cm-1_per_GPa": 2.6, "kinetic_energy_and_motion": "O 100%"}, {"frequency_cm-1": 448, "symmetry": "B3u", "allowed_in": "infrared", "gruneisen_parameter": 1.75, "slope_cm-1_per_GPa": 4.7, "kinetic_energy_and_motion": "O 93%"}, {"frequency_cm-1": 449, "symmetry": "B2u", "allowed_in": "infrared", "gruneisen_parameter": 1.28, "slope_cm-1_per_GPa": 3.5, "kinetic_energy_and_motion": "O 90%"}, {"frequency_cm-1": 462, "symmetry": "B1g", "allowed_in": "Raman", "gruneisen_parameter": 1.35, "slope_cm-1_per_GPa": 3.7, "kinetic_energy_and_motion": "O 99%"}, {"frequency_cm-1": 468, "symmetry": "B1u", "allowed_in": "infrared", "gruneisen_parameter": 1.83, "slope_cm-1_per_GPa": 5.2, "kinetic_energy_and_motion": "O 95%; stretches Ta–O"}, {"frequency_cm-1": 483, "symmetry": "B3g", "allowed_in": "Raman", "gruneisen_parameter": 1.07, "slope_cm-1_per_GPa": 3.1, "kinetic_energy_and_motion": "O 97%"}, {"frequency_cm-1": 487, "symmetry": "B3u", "allowed_in": "infrared", "gruneisen_parameter": 1.39, "slope_cm-1_per_GPa": 4.1, "kinetic_energy_and_motion": "O 99%"}, {"frequency_cm-1": 506, "symmetry": "B1g", "allowed_in": "Raman", "gruneisen_parameter": 1.36, "slope_cm-1_per_GPa": 4.1, "kinetic_energy_and_motion": "O 99%"}, {"frequency_cm-1": 519, "symmetry": "Au", "allowed_in": "neither Raman nor infrared", "gruneisen_parameter": 1.71, "slope_cm-1_per_GPa": 5.3, "kinetic_energy_and_motion": "O 98%; stretches Ta–O"}, {"frequency_cm-1": 522, "symmetry": "Ag", "allowed_in": "Raman", "gruneisen_parameter": 1.08, "slope_cm-1_per_GPa": 3.4, "kinetic_energy_and_motion": "O 99%"}, {"frequency_cm-1": 563, "symmetry": "B2u", "allowed_in": "infrared", "gruneisen_parameter": 1.3, "slope_cm-1_per_GPa": 4.4, "kinetic_energy_and_motion": "O 95%"}, {"frequency_cm-1": 597, "symmetry": "B3u", "allowed_in": "infrared", "gruneisen_parameter": 1.24, "slope_cm-1_per_GPa": 4.4, "kinetic_energy_and_motion": "O 99%"}, {"frequency_cm-1": 609, "symmetry": "B2g", "allowed_in": "Raman", "gruneisen_parameter": 1.43, "slope_cm-1_per_GPa": 5.2, "kinetic_energy_and_motion": "O 100%; stretches Ta–O"}, {"frequency_cm-1": 627, "symmetry": "B1u", "allowed_in": "infrared", "gruneisen_parameter": 1.44, "slope_cm-1_per_GPa": 5.4, "kinetic_energy_and_motion": "O 99%; stretches Ta–O"}, {"frequency_cm-1": 645, "symmetry": "B3g", "allowed_in": "Raman", "gruneisen_parameter": 1.35, "slope_cm-1_per_GPa": 5.2, "kinetic_energy_and_motion": "O 100%; stretches Ta–O"}, {"frequency_cm-1": 680, "symmetry": "B1g", "allowed_in": "Raman", "gruneisen_parameter": 1.14, "slope_cm-1_per_GPa": 4.7, "kinetic_energy_and_motion": "O 100%; stretches Ta–O"}, {"frequency_cm-1": 759, "symmetry": "Ag", "allowed_in": "Raman", "gruneisen_parameter": 1.0, "slope_cm-1_per_GPa": 4.6, "kinetic_energy_and_motion": "O 100%; stretches Ta–O"}, {"frequency_cm-1": 854, "symmetry": "B3g", "allowed_in": "Raman", "gruneisen_parameter": 0.87, "slope_cm-1_per_GPa": 4.5, "kinetic_energy_and_motion": "O 100%; stretches Ta–O"}], "bulk_modulus_GPa": 166, "percent_change_of_axes_for_1_percent_of_volume": {"a": 0.37, "b": 0.35, "c": 0.28}}, "ground_state": {"method": "r²SCAN", "program": "dft", "energy_above_hull_meV_per_atom": 0, "magnetic_order": "none"}, "notes_on_the_results": {"notes": ["A separate calculation of its harmonic spectrum, by frozen waves, found no imaginary mode at its own wavevectors."]}, "run_times": {"this_property": ["r²SCAN relaxation in a fixed cell, 6 runs (22 atoms, 128 k-points): from 13 s (3 steps) to 29 s (4 steps) on 16 vCPUs (AMD EPYC), summing to 1.8 min.", "r²SCAN DFPT Γ-point phonons with their ground state, 3 runs (22 atoms, 36 k-points): 50 to 90 s each on 16 vCPUs (Intel Xeon), summing to 3.4 min.", "Together these used 84 vCPU-minutes."]}}